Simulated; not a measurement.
{"formula": "NaOsO3", "space_group": "Pnma", "property": "pair of antisites", "of": {"defect": "Na and Os on each other's sites", "charge": 0}, "method": {"name": "r²SCAN supercell, relaxed in a fixed cell", "program": "dft", "known_error": "It wasn't checked against measurement; in our tests larger cells changed it by up to 0.52 eV, and may change it by more where the two atoms aren't neighbours or leave their sites."}, "notes": ["Two nearby atoms of unlike elements, from among Na and Os, were exchanged in an antiferromagnetic supercell of 80 atoms that repeats every 10.6 Å, and all atoms were relaxed in the fixed cell.", "Only the neutral defect was calculated, though in a crystal with a gap a charged one may cost less.", "The values leave out spin–orbit coupling.", "The remaining notes are on the crystal's structure and ground state.", "A real form can lie above another if it is made at high pressure or temperature. DFT can also misrank two forms, as r²SCAN puts rutile above anatase, and hcp Co above bcc.", "With spin–orbit coupling a gap in r²SCAN is usually too narrow, so it needn't be nearer the real one than the gap without.", "The magnetic orders were compared without spin–orbit coupling, which is strong on Os, and can change which is lowest.", "r²SCAN can choose the wrong magnetic order, or give one to a crystal that really has none."], "caution": "The crystal's structure or ground state is in some doubt; see the notes after the results.", "values": {"energy_to_exchange_two_nearby_atoms_eV": 3.52}, "structure": {"cell": {"a": 5.376, "b": 7.562, "c": 5.314}, "sites": [["Na", "4c", 0.0387, 0.25, 0.491], ["Os", "4a", 0, 0, 0], ["O", "4c", 0.4869, 0.25, 0.5813], ["O", "8d", 0.2087, 0.5413, 0.7071]], "relaxed_in": "r²SCAN", "starting_structure": "a calculated one from the Materials Project"}, "ground_state": {"method": "r²SCAN", "program": "dft", "energy_above_hull_meV_per_atom": 7, "magnetic_order": "antiferromagnetic"}, "notes_on_the_results": {"notes": ["The cheapest pair is Na–Os (3.12 Å), whose exchange takes 3.52 eV.", "The mean distance to the atoms that were nearest to each site goes from 2.35 to 2.09 Å with Os on Na's site (4 O, which end at 1.92 to 2.31 Å) and from 1.94 to 2.17 Å with Na on Os's site (6 O, which end at 2.08 to 2.27 Å). The distances that shorten by 0.4 Å or more, to under 3.6 Å, are 2 O–Os from 2.61 to 1.93 Å, 1 O–Os from 2.46 to 1.92 Å, 2 O–Os from 3.94 to 3.50 Å, 2 O–O from 3.22 to 2.76 Å, 1 O–O from 3.83 to 3.21 Å, 1 O–O from 4.17 to 3.36 Å and 2 more, which may include new bonds.", "The exchanged atoms' moments: Os −1.0 μB, against −1.0 on its own site. Each is counted in a sphere whose size follows the atom's shortest bond, so part of a change can come from that. The crystal's gap in r²SCAN is 0.59 eV, and the swap leaves 2.0 empty states in it, about 0.5 eV above the valence band. Its filled levels lie up to about 0.1 eV above the valence band.", "One Na lies 6.2 Å away, about as far as the supercell reaches, yet its bond to one O, which is 4.5 Å from the defect, goes from 2.57 to 2.44 Å. So the distortion may be that of the defect and its copies together, and a lone one's may differ. A learned potential (PET-OMat) gave DFT its first guesses, and found no other low minimum by pushing the atoms around this pair, leaving aside any in which it goes back. Also relaxed: Na–Os (3.31 Å), 0.59 eV higher; Na–Os (3.23 Å), 0.90 eV higher; Na–Os (3.46 Å), 1.35 eV higher.", "The remaining notes are on the crystal's structure and ground state.", "The crystal lies 7 meV per atom above another structure of this formula, one from our own calculations in space group P2_1/m.", "Without a U, the gap in r²SCAN of a compound with moments on an open d shell can be several times too narrow."]}, "run_times": {"this_property": ["The learned potential PET-OMat, relaxations of a supercell with an antisite pair (80 atoms, 4 defect positions): 82 s on 16 vCPUs (AMD EPYC).", "r²SCAN relaxation in a fixed cell, 5 runs (80 atoms, 16 k-points, spin-polarised): from 1.9 min (6 steps) to 2.4 min (8 steps) on 16 vCPUs (AMD EPYC), summing to 11 min.", "r²SCAN single point, 11 runs (spin-polarised): from 7 s (20 atoms, 64 k-points) to 2.4 min (80 atoms, 48 k-points) on 16 vCPUs (AMD EPYC), summing to 12 min.", "Together these used 6.6 vCPU-hours.", "Its runs, timed or not, include those on the perfect crystal."]}}